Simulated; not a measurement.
{"formula": "Cd3O2Cl2", "space_group": "P2_1/c", "property": "refractive index and optical absorption", "method": {"name": "r²SCAN by independent particles, moved to HSE06's gap, without excitons, local fields, phonons or spin–orbit coupling", "program": "dft", "known_error": "In our tests on 54 crystals with direct gaps over 1.2 eV, it missed the refractive index measured below the gap by 3% on average, while Abbe numbers were about a quarter too high, and absorption near the edge was often only half the measured."}, "notes": ["The onsets share the error of HSE06's gap. In our tests on 31 oxides and halides of Zn, Cd, Ga, In, Ge, Sn or Sb, HSE06's gap was nearly always narrower than the measured one, by 0.55 eV on average.", "The remaining notes are on the crystal's structure and ground state.", "The gap of an oxide of Zn, Cd, In or tetravalent Sn in r²SCAN is often half the real one."], "values": {"refractive_index_at_long_wavelengths": 1.98, "electronic_permittivity": 3.92, "refractive_index_at_589_nm": 2.04, "refractive_index_at_589_nm_by_polarisation": {"at 14° from a": 2.02, "along b": 2.04, "at 39° from c": 2.06}, "birefringence_at_long_wavelengths": 0.046, "birefringence_at_589_nm": 0.037, "abbe_number": 19, "onset_of_direct_absorption_at_1_per_μm_eV": 3.12, "onset_above_band_gap_eV": 0.45, "onset_of_direct_absorption_at_10_per_μm_eV": 4.1, "direct_absorption_at_589_nm_per_μm": 0, "efficiency_of_an_ideal_solar_cell_0.5_μm_thick_by_direct_absorption_percent": 3.7}, "structure": {"cell": {"a": 6.403, "b": 6.725, "c": 6.69, "beta": 115.81}, "sites": [["Cd", "2a", 0, 0, 0], ["Cd", "4e", 0.4126, 0.1281, 0.7718], ["O", "4e", 0.3324, 0.1132, 0.0636], ["Cl", "4e", 0.1923, 0.6346, 0.9332]], "relaxed_in": "r²SCAN", "starting_structure": "a calculated one from the Materials Project"}, "ground_state": {"method": "r²SCAN", "program": "dft", "energy_above_hull_meV_per_atom": 0, "magnetic_order": "none"}, "notes_on_the_results": {"notes": ["Every transition is moved up by 0.89 eV, which makes the least direct gap 2.84 eV, as in HSE06. The band gap in HSE06 is 2.68 eV, and without phonons nothing is absorbed between the two.", "The transition across r²SCAN's least direct gap, at Γ, is forbidden or nearly so: its Kane energy 2|p|²/m is under 0.01 eV. The first transition at that point whose mean Kane energy is 1 eV or more lies 0.59 eV higher.", "Some polarisation reaches 1 per μm at 2.90 eV, and at 3.69 eV all of them do, a spread of 0.79 eV. The first polarisation lies at 28° from a and the last at 58° from c, 86° apart.", "Sunlight (AM1.5G) offers 4.2 mA/cm² above the band gap of 2.68 eV, of which a film 500 nm thick on a mirror, with no reflection at its front, absorbs 1.7 by direct transitions. With only the radiative loss of a perfect absorber with that gap, a film's efficiency would be 3.7%."]}, "run_times": {"this_property": ["HSE06 single point with band energies (14 atoms, 36 k-points, bands at 5 k-points): 51 s on 16 vCPUs (AMD EPYC).", "r²SCAN single point with independent-particle optics, 2 runs (14 atoms, 72 k-points): 20 s (1 k-point for the optics, 23 empty bands) and 9.4 min (52 empty bands) on 4 vCPUs (AMD EPYC).", "Together these used 53 vCPU-minutes."]}}